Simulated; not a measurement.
{"formula": "KMo(SO4)2", "space_group": "P-3", "property": "effective masses", "method": {"name": "r²SCAN+U without spin–orbit coupling or phonons, as the bare bands' conductivity masses, averaged over each edge's carriers at 300 K", "program": "The DFT code and BoltzTraP2 26.3.1"}, "notes": ["A carrier's mass is the harmonic mean over directions.", "The distance to the next band is the least at one k-point, among the states within 0.1 eV of the edge.", "A density-of-states mass is that of one band with both spins which would hold as many carriers.", "The moments are held in their order, which a real crystal may have lost at 300 K. Another order, even of nearly the same energy, can halve or double a heavy mass.", "Values are capped at 50 mₑ. A heavier mass is only rough, and the interpolation's noise can make it far too light.", "These masses can depend strongly on the U, and with the same U two codes differed by a quarter in one of our tests. Real carriers in such a crystal may hop as small polarons, which are left out.", "Coordinates of k are in the reciprocal axes of the conventional cell.", "The remaining notes are on the crystal's structure and ground state.", "The gap in r²SCAN+U may be too narrow, but a U on Mo or W can also open a gap in a crystal that is really a metal.", "r²SCAN+U can choose the wrong magnetic order, or give one to a crystal that really has none."], "caution": "Some of these results are doubtful; see the notes after them.", "values": {"electron_mass_mₑ": 9.3, "electron_masses_by_direction_mₑ": {"in the ab plane": 6.3, "along c": "over 50"}, "electron_density_of_states_mass_mₑ": 11, "effective_density_of_conduction_states_at_300_K_per_cm3": 8.9e+20, "conduction_bottom_at": "M", "distance_to_the_next_conduction_band_of_its_spin_eV": 0.0, "distance_to_the_conduction_bottom_of_the_other_spin_eV": 0.18, "hole_mass_mₑ": 25, "hole_masses_by_direction_mₑ": {"in the ab plane": 21, "along c": 41}, "hole_density_of_states_mass_mₑ": 18, "effective_density_of_valence_states_at_300_K_per_cm3": 1.9e+21, "valence_top_at": "near k = (0.51, −0.36, 0.4)", "distance_to_the_next_valence_band_of_its_spin_eV": 0.33, "distance_to_the_valence_top_of_the_other_spin_eV": 1.36}, "structure": {"cell": {"a": 4.876, "c": 8.154}, "sites": [["K", "1a", 0, 0, 0], ["Mo", "1b", 0, 0, 0.5], ["S", "2d", "1/3", "2/3", 0.2771], ["O", "2d", "1/3", "2/3", 0.0995], ["O", "6g", 0.0603, 0.3672, 0.3395]], "relaxed_in": "r²SCAN+U (U = 2.7 eV on Mo)", "starting_structure": "a calculated one from the Alexandria database"}, "ground_state": {"method": "r²SCAN+U", "program": "dft", "energy_above_hull_meV_per_atom": 0, "magnetic_order": "ferromagnetic", "kind_of_order_is_decided_in_this_method": false}, "notes_on_the_results": {"notes": ["Electrons, whose edge lies at M: 6.34 mₑ in the ab plane and 150 along c, with a harmonic mean of 9.32. Their density-of-states mass, that of one band with both spins which would hold as many carriers as all their valleys do, is 10.8 mₑ. At the edge's own wavevector, the next band of its spin lies 0.20 eV higher. Among the states within 0.1 eV of the edge, that vertical distance falls to zero. The other spin's edge lies about 0.18 eV higher.", "HSE06 puts the valence top at L, so the holes' masses may differ from these.", "The remaining notes are on the crystal's structure and ground state.", "The magnetic order is undecided, since the lowest states are too close to rank with confidence."], "on_the_method": {"known_error": "We have no test on magnets or on bands as narrow as its electrons' and holes', whose masses depend strongly on the functional and the U, and whose real carriers often hop as small polarons."}}, "run_times": {"this_property": ["r²SCAN+U single point with band energies, 5 runs (12 atoms, 8×8×8 k-mesh, spin-polarised): from 12 s (bands at 68 k-points) to 36 s (bands at 320 k-points) on 16 vCPUs, summing to 2.0 min.", "BoltzTraP2, band interpolation and Boltzmann transport (12 atoms, 8 bands, 330 irreducible k-points): 5 s on 4 vCPUs (AMD EPYC).", "Together these used 33 vCPU-minutes."]}}